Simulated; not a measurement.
{"formula": "Y2NiGe3", "space_group": "Pmm2", "property": "plasma frequency and Fermi velocity", "method": {"name": "r²SCAN", "program": "The DFT code and BoltzTraP2 26.3.1", "known_error": "In our tests on 28 metals, its plasma frequencies missed the measured ones by 13% in the median and were mostly too high, most of all in the magnets Fe and FeSn, at 1.7 and 2.6 times the measured."}, "notes": ["BoltzTraP2 interpolated the bands from 288 irreducible k-points. The sums over the Fermi surface are at 300 K, without spin–orbit coupling. The plasma frequency is Drude's, unscreened. All electrons are taken to have one mean free path λ, which isn't calculated. Correlations that make electrons heavier are left out."], "values": {"plasma_frequency_eV": 3.45, "rms_fermi_velocity_1e5_m_per_s": 4.66, "resistivity_times_mean_free_path_1e-16_ohm_m2": 20.5, "lowest_plasma_frequency_eV": 2.93, "highest_plasma_frequency_eV": 3.92, "resistivity_times_mean_free_path_along_best_axis_1e-16_ohm_m2": 17.2, "resistivity_times_mean_free_path_along_worst_axis_1e-16_ohm_m2": 29.3}, "structure": {"cell": {"a": 4.05, "b": 4.175, "c": 6.992}, "sites": [["Y", "1a", 0, 0, 0], ["Y", "1b", 0, 0.5, 0.4915], ["Ni", "1c", 0.5, 0, 0.313], ["Ge", "1c", 0.5, 0, 0.637], ["Ge", "1d", 0.5, 0.5, 0.1801], ["Ge", "1d", 0.5, 0.5, 0.8274]], "relaxed_in": "r²SCAN", "starting_structure": "a calculated one from the Materials Project"}, "ground_state": {"method": "r²SCAN", "program": "dft", "energy_above_hull_meV_per_atom": 43, "magnetic_order": "none"}, "notes_on_the_results": {"notes": ["The plasma frequency is 3.92 eV along b, 3.43 along a and 2.93 along c, with a root mean square of 3.45. On their own k-mesh, these sums have 0.41 states per eV and atom at the Fermi level.", "The resistivity times λ is 17.2 × 10⁻¹⁶ Ω m² along b, 18.5 along a and 29.3 along c, with a harmonic mean of 20.5.", "The remaining notes are on the crystal's structure and ground state.", "Another structure of this formula, one built by analogy with a form of Ce₂NiGe₃, in space group P6/mmm, lies 39 meV per atom below the crystal."]}, "run_times": {"this_property": ["r²SCAN single point with band energies (6 atoms, 392 k-points, bands at 120 k-points): 26 s on 4 vCPUs (Intel Xeon).", "r²SCAN single point with band energies, 2 runs (6 atoms, 392 k-points): 9 s (bands at 288 k-points) and 13 s (bands at 320 k-points) on 16 vCPUs (AMD EPYC).", "BoltzTraP2, band interpolation and Boltzmann transport, 2 runs (6 atoms, 4 bands): 7 s (120 irreducible k-points) and 7 s (288 irreducible k-points) on 4 vCPUs (Intel Xeon).", "Together these used 8.5 vCPU-minutes."]}}